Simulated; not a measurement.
{"formula": "AlN", "space_group": "P4_2/mnm", "property": "point defect", "of": {"defect": "Al on N's site"}, "method": {"name": "r²SCAN supercell at one k-point, searched from several starting structures in PBEsol, corrected for its size, and set against HSE06's band edges", "program": "VASP 6.6.1, with our DFT code for the band edges and the permittivity, and pydefect 0.10.1 for the correction"}, "notes": ["Charges from +4 to −2 were calculated, in a supercell of 64 atoms whose images lie 9.7 Å apart. There, at one mean-value k-point, away from Γ, VASP relaxed 25 defect structures with PBEsol, and then, with r²SCAN, the best at each charge that the defect held. A relaxation stops, often at its first step in the second functional, once it is predicted to gain under 4 meV more in the first or 8 meV in the second, and that gain is counted. One that runs out of steps may have up to 50 meV left. The size correction (after Kumagai and Oba) uses a static permittivity of 6.9 to 8.3 by axis.", "The remaining notes are on the crystal's structure and ground state.", "The gap in r²SCAN is typically 20 to 30% too narrow, by our tests."], "caution": "Some of these results are doubtful; see the notes after them.", "structure": {"cell": {"a": 5.286, "c": 3.1}, "sites": [["Al", "4f", 0.1768, 0.1768, 0], ["N", "4g", 0.1848, 0.8152, 0]], "relaxed_in": "r²SCAN", "starting_structure": "a calculated one from the Open Quantum Materials Database"}, "values": {"stable_charges": null, "transition_levels": null, "formation_energy_with_fermi_level_at_valence_band_top_eV": null, "formation_energy_with_fermi_level_in_mid_gap_eV": null}, "ground_state": {"method": "r²SCAN", "program": "our DFT code", "energy_above_hull_meV_per_atom": 33, "magnetic_order": "none"}, "notes_on_the_results": {"notes": ["The band edges are HSE06's, by our DFT code, 5.2 eV apart. Aligned by the mean electrostatic potential, HSE06's valence-band top lies 0.66 eV below r²SCAN's, and its conduction-band bottom 0.04 eV above r²SCAN's, whose gap is 4.51 eV with the supercell's settings. Unless it is said below, a deep level stays put while those edges move, so its depth changes by that edge's shift.", "The defect's levels aren't settled, since at a charge of 0 the whole cell rearranged. Started from the same rearrangement, the perfect supercell gains nothing that matters in PBEsol, so the rearrangement is the defect's own, and reaches too far for this cell.", "The study goes on without counting those runs of the defect, so none of the numbers below is settled. As the Fermi level rises through the gap, the defect's charge goes from +4 to +3, then +2, then +1, then −1, then −2. (+4/+3) lies 2.26 eV above the valence-band top and 2.94 eV below the conduction-band bottom. (+3/+2) lies 2.67 eV above the valence-band top and 2.53 eV below the conduction-band bottom. (+2/+1) lies 3.58 eV above the valence-band top and 1.62 eV below the conduction-band bottom. (+1/−1) lies 4.41 eV above the valence-band top and 0.79 eV below the conduction-band bottom. It takes more than one electron at once (negative U), and there the charge 0 lies 0.29 eV higher. (−1/−2) lies 4.57 eV above the valence-band top and 0.64 eV below the conduction-band bottom.", "At a charge of −2, it has 5 Al at 2.22 to 2.69 Å, where N had 4 Al at 1.86 to 1.91 Å, and lies 0.4 Å off the site, and 2 Al atoms have moved 0.8 to 1.0 Å off their sites. At a charge of −1, with one unpaired electron and 50% of the atoms' spin on one Al and one N, it has 4 Al at 2.26 to 2.53 Å, where N had 4 Al at 1.86 to 1.91 Å, and lies 0.6 Å off the site, and 2 Al atoms have moved 1.0 Å off their sites. At a charge of +1, with one unpaired electron and 39% of the atoms' spin on one Al and two N, it has 3 N at 1.87 to 2.01 Å, where N had 4 Al at 1.86 to 1.91 Å (of which 4 Al are now 2.56 to 4.11 Å away), and lies 2.3 Å off the site, and one Al atom has moved 1.3 Å off its site. At a charge of +2, it has 3 N at 1.86 to 2.00 Å, where N had 4 Al at 1.86 to 1.91 Å (of which 4 Al are now 2.58 to 4.16 Å away), and lies 2.3 Å off the site, and one Al atom has moved 1.3 Å off its site. At a charge of +3, with one unpaired electron and 45% of the atoms' spin on two Al, it has 3 N at 1.98 Å, where N had 4 Al at 1.86 to 1.91 Å (of which 4 Al are now 2.44 to 3.41 Å away), and lies 1.9 Å off the site, and one Al atom has moved 1.3 Å away from the defect's site.", "Formation energy, not settled: 5.64 eV with the Fermi level in mid-gap (−4.43 eV at the valence-band top and 7.08 eV at the conduction-band bottom), under the conditions of growth that favour the defect most, with chemical potentials, counted from the elements at 0 K, of 0.00 eV for Al and −3.20 eV for N, in equilibrium with elemental Al. Under the conditions that favour it least, it costs 4.33 eV more. Where the energy is below zero, the defect would form until it had moved the Fermi level.", "At a charge of +2 the defect can capture a hole from the valence-band top, which frees 2.67 eV. Its luminescence isn't settled, since its levels aren't, so these numbers are only for information. The atoms then move, by 11.4 amu^½ Å in mass-weighted distance, and give 1.10 eV to phonons, so the emission peaks at 1.57 eV. Of that relaxation, 0.68 eV is the correction for the cell's size, mostly for the ions' polarisation beyond it. The motion and its forces are only those within the cell. By the forces that set off that motion, the phonons' mean energy is 74 meV, and so the Huang–Rhys factor is 15. That makes the band 0.67 eV wide at half its height in the cold, and 0.71 eV at 300 K. The two states' parabolas cross 0.56 eV up, which is the classical barrier to capture without light. Any error in HSE06's gap passes into these energies.", "At a charge of 0 at least one starting structure didn't settle, or rearranged the whole cell, and is left out.", "These further numbers aren't settled. Another state at a charge of 0 isn't counted, since the whole cell rearranged. If it is counted, then by r²SCAN's own states, at +4, +3, +2, +1, 0, −1 and −2, (+1/0) lies 1.01 eV below the conduction-band bottom, and (0/−2) lies 0.60 eV below the conduction-band bottom.", "No charge more positive than +4 was calculated, though it may reach one, so a level may be missing, and the formation energy too high. At a charge of +1 and +2 it has moved so far that it is really an interstitial beside a vacancy. Only the nearest neighbours are listed, so longer bonds may be left out.", "The remaining notes are on the crystal's structure and ground state.", "The crystal lies 33 meV per atom above another structure of this formula, a measured one (COD 9008860) in space group P6_3mc."], "on_the_method": {"known_error": "This sort of defect wasn't checked systematically, but donors' levels deeper than 0.1 eV were 0.4 eV from measured ones on average, and anion vacancies' 0.6 eV; formation energies were 0.5 eV off for Schottky and Frenkel pairs, nearly all in halides, and a like calculation of neutral oxygen vacancies was 0.8 eV off."}}, "run_times": {"this_property": ["Our DFT code, r²SCAN single point (8 atoms, 90 k-points): 4 s on 4 vCPUs (AMD EPYC).", "Our DFT code, HSE06 single point with band energies (8 atoms, 54 k-points, bands at 1 k-point): 7 s on 16 vCPUs (AMD EPYC).", "Our DFT code, r²SCAN single point with band energies (8 atoms, 250 k-points, bands at 4 k-points): 5 s on 4 vCPUs (AMD EPYC).", "Our DFT code, r²SCAN DFPT Γ-point phonons, permittivity and Born charges with their ground state (8 atoms, 90 k-points, further k-points of its own for the field's response): 16 s on 4 vCPUs (AMD EPYC).", "pydefect, finite-size charge corrections, 29 runs: 2 to 3 s each on 4 vCPUs, summing to 77 s.", "Its runs, timed or not, include those on the perfect crystal, and any on an element, but not those behind its hull of competing phases."]}}